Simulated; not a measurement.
{"formula": "SrRhZnSi2", "space_group": "I-4m2", "property": "electric field gradients and quadrupole couplings", "method": {"name": "r²SCAN", "program": "dft", "known_error": "In our tests on 74 crystals, 83 quadrupole couplings of various elements lay typically 10% from the measured ones, and within 25% four times in five, though small ones can be far off."}, "notes": ["The gradients are for atoms at rest. Vzz is the tensor's principal value of largest size. A coupling is the size of eQVzz/h, for the isotope's tabulated quadrupole moment Q (Stone, IAEA, INDC(NDS)-0833, 2021)."], "caution": "Some of these results are doubtful; see the notes after them.", "structure": {"cell": {"a": 4.193, "c": 10.265}, "sites": [["Sr", "2a", 0, 0, 0], ["Rh", "2c", 0, 0.5, 0.25], ["Zn", "2d", 0, 0.5, 0.75], ["Si", "4e", 0, 0, 0.3768]], "relaxed_in": "r²SCAN", "starting_structure": "a calculated one from the Open Quantum Materials Database"}, "values": {"sites": {"Sr": {"Vzz_1e21_V_per_m2": -0.26, "asymmetry": 0.0, "isotope": "87Sr", "quadrupole_coupling_size_MHz": 1.9, "highest_NQR_line_MHz": 0.317}, "Rh": {"Vzz_1e21_V_per_m2": -1.44, "asymmetry": 0.0}, "Zn": {"Vzz_1e21_V_per_m2": 0.1, "asymmetry": 0.0, "Vzz_axis": "along c", "isotope": "67Zn", "quadrupole_coupling_size_MHz": 0.304, "highest_NQR_line_MHz": 0.091}, "Si": {"Vzz_1e21_V_per_m2": 2.11, "asymmetry": 0.83}}}, "ground_state": {"method": "r²SCAN", "program": "dft", "energy_above_hull_meV_per_atom": 97, "magnetic_order": "none"}, "notes_on_the_results": {"notes": ["At Zn, a coarser mesh of k-points changes the gradient by 9%.", "At Sr, Rh and Si, a coarser mesh of k-points may change the gradient by up to a quarter, or by 0.04 × 10²¹ V/m² where it is small.", "Where the asymmetry is near 1, Vzz's sign and axis say little."]}, "run_times": {"this_property": ["r²SCAN single point with electric field gradients, 2 runs (5 atoms): 35 s (2,025 k-points) and 68 s (4,608 k-points) on 4 vCPUs (Intel Xeon)."]}}